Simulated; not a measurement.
{"series": "Core levels of the compounds M(NMe2)3, as free molecules", "what_changes": "the central atom M", "about": "These values are gathered from the members' own records, and the series may have further members that aren't given here. A pair of members is compared in the methods that have both. The methods disagree on it if two put it in opposite orders, each by more than any stated margin, and it's otherwise too close to tell if one is within that margin. Signs are counted likewise. A percentage is null where the mean size is within the margin. Agreement between methods doesn't show that they're right.", "quantities": [{"quantity": "C 1s binding energy from the vacuum level, in eV", "methods_and_checks": ["Plane-wave PAW DFT in VASP 6.6.1, as the difference of total energies with and without a core hole, corrected on a surface for the hole's periodic images. Each functional takes the same structure, which r²SCAN+rVV10 in our DFT code relaxed, mostly from a learned potential's proposal. Each element's binding energies are tied to one measured line, so the functionals' agreement on their size shows little, and it's their changes between members that test them. The runs have a frozen core, and on our test molecules r²SCAN's 2p shifts of Al, Si, P and S were on average 6 to 7% larger than all-electron PySCF's, by up to 0.6 eV, and some metals' were off by as large a share or more. A small shift whose initial- and final-state parts nearly cancel can be off by a larger one. A member with unlike atoms of an element gives the sort that its note names. Unless the quantity names an element, that atom can be of another element from one member to the next, as the one that binds comes first. Outside metals each face has its own zero, its vacuum level, so a change of binding energy between faces includes that of their potentials, and spectra wouldn't show it as it stands. Members can differ in their site and coverage, and their own records have the known errors."], "members": [{"member": "Al(NMe2)3", "note": "1s of C bonded to 3 H and N; its sort is unchecked against measurements", "r²SCAN": 291.05, "HSE06": 291.06, "RPBE": 290.97, "PBEsol": 291.03}, {"member": "P(NMe2)3", "note": "1s of C bonded to 3 H and N", "r²SCAN": 291.01, "HSE06": 291.03, "RPBE": 290.92, "PBEsol": 290.99}, {"member": "Ga(NMe2)3", "note": "1s of C bonded to 3 H and N; its sort is unchecked against measurements", "r²SCAN": 291.04, "HSE06": 291.06, "RPBE": 290.96, "PBEsol": 291.03}, {"member": "As(NMe2)3", "note": "1s of C bonded to 3 H and N; its sort is unchecked against measurements", "r²SCAN": 290.9, "HSE06": 290.91, "RPBE": 290.81, "PBEsol": 290.88}, {"member": "In(NMe2)3", "note": "1s of C bonded to 3 H and N; its sort is unchecked against measurements", "r²SCAN": 290.94, "HSE06": 290.96, "RPBE": 290.86, "PBEsol": 290.93}, {"member": "Sb(NMe2)3", "note": "1s of C bonded to 3 H and N; its sort is unchecked against measurements", "r²SCAN": 290.87, "HSE06": 290.89, "RPBE": 290.79, "PBEsol": 290.88}, {"member": "Bi(NMe2)3", "note": "1s of C bonded to 3 H and N; its sort is unchecked against measurements", "r²SCAN": 290.77, "HSE06": 290.78, "RPBE": 290.69, "PBEsol": 290.77}], "agreement": {"margin": 0.1, "all methods": {"on_each_member's_sign": {"agree": 7, "disagree": 0}, "on_each_pair's_order": {"agree": 11, "disagree": 0, "too_close_to_tell": 10}}, "HSE06 against r²SCAN": {"on_each_member's_sign": {"agree": 7, "disagree": 0}, "on_each_pair's_order": {"agree": 11, "disagree": 0, "too_close_to_tell": 10}, "mean_difference": 0.0157, "mean_absolute_difference_as_percent_of_the_mean_size": 0.0, "mean_absolute_difference_in_changes_between_members_as_percent_of_their_mean_size": 4.7}, "RPBE against r²SCAN": {"on_each_member's_sign": {"agree": 7, "disagree": 0}, "on_each_pair's_order": {"agree": 12, "disagree": 0, "too_close_to_tell": 9}, "mean_difference": -0.0829, "mean_absolute_difference_as_percent_of_the_mean_size": 0.0, "mean_absolute_difference_in_changes_between_members_as_percent_of_their_mean_size": 3.9}, "PBEsol against r²SCAN": {"on_each_member's_sign": {"agree": 7, "disagree": 0}, "on_each_pair's_order": {"agree": 11, "disagree": 0, "too_close_to_tell": 10}, "mean_difference": -0.01, "mean_absolute_difference_as_percent_of_the_mean_size": 0.0, "mean_absolute_difference_in_changes_between_members_as_percent_of_their_mean_size": 10.9}}}, {"quantity": "N 1s binding energy from the vacuum level, in eV", "methods_and_checks": ["Plane-wave PAW DFT in VASP 6.6.1, as the difference of total energies with and without a core hole, corrected on a surface for the hole's periodic images. Each functional takes the same structure, which r²SCAN+rVV10 in our DFT code relaxed, mostly from a learned potential's proposal. Each element's binding energies are tied to one measured line, so the functionals' agreement on their size shows little, and it's their changes between members that test them. The runs have a frozen core, and on our test molecules r²SCAN's 2p shifts of Al, Si, P and S were on average 6 to 7% larger than all-electron PySCF's, by up to 0.6 eV, and some metals' were off by as large a share or more. A small shift whose initial- and final-state parts nearly cancel can be off by a larger one. A member with unlike atoms of an element gives the sort that its note names. Unless the quantity names an element, that atom can be of another element from one member to the next, as the one that binds comes first. Outside metals each face has its own zero, its vacuum level, so a change of binding energy between faces includes that of their potentials, and spectra wouldn't show it as it stands. Members can differ in their site and coverage, and their own records have the known errors."], "members": [{"member": "Al(NMe2)3", "note": "1s of N bonded to 2 C and Al; its sort is unchecked against measurements", "r²SCAN": 403.43, "HSE06": 403.45, "RPBE": 403.37, "PBEsol": 403.59}, {"member": "P(NMe2)3", "note": "1s of N bonded to 2 C and P", "r²SCAN": 403.95, "HSE06": 403.97, "RPBE": 403.88, "PBEsol": 404.1}, {"member": "Ga(NMe2)3", "note": "1s of N bonded to 2 C and Ga; its sort is unchecked against measurements", "r²SCAN": 403.54, "HSE06": 403.57, "RPBE": 403.48, "PBEsol": 403.71}, {"member": "As(NMe2)3", "note": "1s of N bonded to 2 C and As; its sort is unchecked against measurements", "r²SCAN": 403.63, "HSE06": 403.68, "RPBE": 403.55, "PBEsol": 403.78}, {"member": "In(NMe2)3", "note": "1s of N bonded to 2 C and In; its sort is unchecked against measurements", "r²SCAN": 403.22, "HSE06": 403.28, "RPBE": 403.16, "PBEsol": 403.41}, {"member": "Sb(NMe2)3", "note": "1s of N bonded to 2 C and Sb; its sort is unchecked against measurements", "r²SCAN": 403.3, "HSE06": 403.35, "RPBE": 403.24, "PBEsol": 403.49}, {"member": "Bi(NMe2)3", "note": "1s of N bonded to 2 C and Bi; its sort is unchecked against measurements", "r²SCAN": 403.01, "HSE06": 403.05, "RPBE": 402.95, "PBEsol": 403.2}], "agreement": {"margin": 0.1, "all methods": {"on_each_member's_sign": {"agree": 7, "disagree": 0}, "on_each_pair's_order": {"agree": 18, "disagree": 0, "too_close_to_tell": 3}}, "HSE06 against r²SCAN": {"on_each_member's_sign": {"agree": 7, "disagree": 0}, "on_each_pair's_order": {"agree": 18, "disagree": 0, "too_close_to_tell": 3}, "mean_difference": 0.0386, "mean_absolute_difference_as_percent_of_the_mean_size": 0.0, "mean_absolute_difference_in_changes_between_members_as_percent_of_their_mean_size": 5.2}, "RPBE against r²SCAN": {"on_each_member's_sign": {"agree": 7, "disagree": 0}, "on_each_pair's_order": {"agree": 19, "disagree": 0, "too_close_to_tell": 2}, "mean_difference": -0.0643, "mean_absolute_difference_as_percent_of_the_mean_size": 0.0, "mean_absolute_difference_in_changes_between_members_as_percent_of_their_mean_size": 2.1}, "PBEsol against r²SCAN": {"on_each_member's_sign": {"agree": 7, "disagree": 0}, "on_each_pair's_order": {"agree": 18, "disagree": 0, "too_close_to_tell": 3}, "mean_difference": 0.171, "mean_absolute_difference_as_percent_of_the_mean_size": 0.0, "mean_absolute_difference_in_changes_between_members_as_percent_of_their_mean_size": 5.9}}}]}